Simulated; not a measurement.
{"material": "amorphous Si₀.₇Y₀.₃O₁.₈₅ on GaN", "family": "amorphous insulators on GaN and silicon carbide", "design": {"channel": "GaN", "host": "Si", "guest": "Y", "share": 0.3, "nitrogen": 0}, "what": "one cell of amorphous Si₀.₇Y₀.₃O₁.₈₅", "formula": "Y12O74Si28", "method": "Quenched from the melt with the learned potential PET-MAD, which also gave the vibrations, and relaxed with its cell in r²SCAN (our DFT code). The gap with vibrations is from one snapshot, so its difference from the gap at rest is noisy. A gap is at Γ. It passes over one filled level for every 20 anions, and up to as many empty ones that are spread over fewer than ten atoms. The optical permittivity is from r²SCAN in VASP.", "check_against_measurements": {"summary": "Barriers for holes were compared with 18 photoemission values from three groups, mostly of simple oxides on GaN. A change of insulator within one group's values was 0.63 eV off, against 1.03 eV for predicting no change, but among the metal oxides alone it was hardly better than predicting no change. Barriers for electrons failed the same check (1.6 eV off, no better than no change), and oxynitrides, the interface's own dipole and the other properties are unchecked.", "properties": {"barrier for holes": {"bar": "missed, with an error in a change of 0.63 eV, where 0.5 was allowed and predicting no change gives 1.03", "least_change_taken_as_resolved": "0.65 eV"}}, "failed": {"barrier for electrons": "an error in a change of 1.63 eV, against a bar of 0.50 and 1.60 for predicting no change"}}, "caveats": ["The hybrid's gaps of these glasses can miss those of real films by about 2 eV either way. Silica's is 9.9 eV against a measured 8.9 (Afanas'ev and Stesmans, 2000), and MgO's barriers on GaN are 2.3 eV for holes and 0.1 for electrons, against a measured 1.2 and 2.8 (Supardan and colleagues, 2019)."], "caution": "Some of these results are doubtful; see the notes after them.", "quench_ps": 13.8, "partly_crystallised": false, "density_g_cm3": 3.095, "optical_permittivity_zz": 2.581, "gap_ev": {"r2scan": 4.826, "hse06": 5.94, "dielectric_dependent_pbe0": 8.024, "dielectric_dependent_pbe0_with_vibrations": 7.589}, "cations": {"Si": {"anions_around": 4.036, "median_bond_angstrom": 1.629}, "Y": {"anions_around": 6.167, "median_bond_angstrom": 2.296}}, "largest_force_left_ev_angstrom": 0.025, "structure_from_learned_potential": {"lattice_angstrom": [[11.78, 0.0, 0.0], [0.0, 11.78, 0.0], [0.0, 0.0, 11.78]], "sites_fractional": [["O", 0.6633, 0.0199, 0.2225], ["Si", 0.398, 0.8661, 0.1306], ["O", 0.0887, 0.6269, 0.1188], ["O", 0.7774, 0.577, 0.2328], ["Si", 0.7804, 0.3446, 0.9071], ["O", 0.6235, 0.8078, 0.5367], ["Y", 0.8996, 0.6976, 0.1667], ["O", 0.0104, 0.4443, 0.1656], ["Si", 0.1384, 0.5111, 0.1989], ["O", 0.1457, 0.0801, 0.1544], ["O", 0.4961, 0.85, 0.0404], ["Si", 0.5527, 0.8007, 0.4167], ["O", 0.1813, 0.3782, 0.2652], ["Y", 0.4901, 0.9136, 0.6538], ["O", 0.7177, 0.131, 0.0364], ["O", 0.6726, 0.1994, 0.4771], ["Si", 0.8465, 0.5866, 0.8692], ["Si", 0.9453, 0.1965, 0.7626], ["O", 0.2731, 0.1759, 0.6353], ["Y", 0.1693, 0.1583, 0.3389], ["O", 0.3997, 0.5661, 0.9621], ["O", 0.0472, 0.867, 0.1456], ["O", 0.9113, 0.2381, 0.637], ["O", 0.6461, 0.3254, 0.9043], ["O", 0.2696, 0.5195, 0.1389], ["Y", 0.4429, 0.7304, 0.9132], ["O", 0.2916, 0.94, 0.0746], ["O", 0.3445, 0.9664, 0.7684], ["Y", 0.3365, 0.6327, 0.3111], ["O", 0.3298, 0.1635, 0.0472], ["O", 0.0697, 0.2493, 0.7981], ["Y", 0.8674, 0.5255, 0.3927], ["O", 0.2512, 0.3742, 0.8283], ["O", 0.8679, 0.2788, 0.419], ["O", 0.3187, 0.7828, 0.6721], ["O", 0.3972, 0.4565, 0.3449], ["O", 0.1226, 0.8944, 0.7303], ["Si", 0.2483, 0.8657, 0.7685], ["Y", 0.9534, 0.9157, 0.661], ["O", 0.847, 0.365, 0.0272], ["O", 0.0704, 0.4606, 0.7278], ["Si", 0.3497, 0.4409, 0.7485], ["Si", 0.937, 0.1968, 0.5078], ["O", 0.9096, 0.5723, 0.9944], ["Si", 0.7321, 0.2765, 0.3804], ["Si", 0.7397, 0.7252, 0.5592], ["Y", 0.6112, 0.5497, 0.3026], ["O", 0.4214, 0.3673, 0.0705], ["O", 0.9768, 0.5678, 0.5485], ["O", 0.4646, 0.2351, 0.5287], ["O", 0.4621, 0.202, 0.8352], ["Si", 0.2353, 0.0631, 0.0482], ["O", 0.6184, 0.275, 0.688], ["O", 0.7959, 0.8787, 0.8051], ["Si", 0.4131, 0.2429, 0.1257], ["Si", 0.5496, 0.3004, 0.8066], ["O", 0.5325, 0.1837, 0.1434], ["O", 0.8503, 0.8014, 0.5668], ["O", 0.3343, 0.391, 0.6229], ["Si", 0.2667, 0.6564, 0.6375], ["Si", 0.3381, 0.9147, 0.3685], ["O", 0.8274, 0.9178, 0.344], ["Si", 0.1117, 0.3779, 0.8272], ["Si", 0.0256, 0.0011, 0.1618], ["O", 0.4856, 0.5642, 0.1684], ["O", 0.5738, 0.063, 0.6265], ["O", 0.8068, 0.4599, 0.8333], ["O", 0.9368, 0.6305, 0.7737], ["O", 0.0278, 0.8926, 0.4718], ["O", 0.7477, 0.6791, 0.8967], ["O", 0.9382, 0.0622, 0.7796], ["O", 0.4487, 0.8883, 0.4582], ["Si", 0.938, 0.9689, 0.4036], ["Si", 0.3066, 0.3609, 0.3235], ["O", 0.4184, 0.9216, 0.2534], ["O", 0.066, 0.1976, 0.4765], ["O", 0.0584, 0.4117, 0.9488], ["O", 0.8956, 0.0609, 0.5026], ["O", 0.4763, 0.4188, 0.7935], ["Si", 0.3972, 0.5042, 0.0825], ["O", 0.7858, 0.8461, 0.1374], ["Si", 0.0218, 0.5783, 0.6756], ["Si", 0.3356, 0.2679, 0.5604], ["O", 0.1769, 0.0597, 0.9284], ["Si", 0.729, 0.9034, 0.2465], ["O", 0.941, 0.0481, 0.0701], ["Si", 0.7099, 0.7712, 0.7966], ["O", 0.1553, 0.5807, 0.3184], ["O", 0.6987, 0.4079, 0.3827], ["O", 0.1288, 0.6676, 0.6651], ["O", 0.7219, 0.227, 0.2525], ["Si", 0.6627, 0.1421, 0.1596], ["O", 0.2613, 0.7892, 0.8847], ["O", 0.8455, 0.2352, 0.8516], ["Y", 0.292, 0.1466, 0.8099], ["O", 0.5004, 0.6788, 0.3909], ["O", 0.9525, 0.6779, 0.3359], ["O", 0.3316, 0.7447, 0.1435], ["O", 0.2732, 0.6303, 0.5071], ["Y", 0.0952, 0.7121, 0.4405], ["O", 0.0043, 0.0362, 0.2979], ["O", 0.2718, 0.291, 0.4394], ["Si", 0.9586, 0.4463, 0.039], ["O", 0.6339, 0.8246, 0.3101], ["O", 0.3252, 0.576, 0.7347], ["Si", 0.5833, 0.191, 0.5821], ["O", 0.7165, 0.6841, 0.6889], ["O", 0.3505, 0.2487, 0.2493], ["O", 0.2555, 0.8063, 0.3633], ["Y", 0.8245, 0.0275, 0.9401], ["O", 0.7314, 0.6251, 0.4677], ["O", 0.2781, 0.0304, 0.397], ["Y", 0.1746, 0.7689, 0.0541], ["O", 0.5757, 0.8093, 0.7986]]}, "structure_after_r2scan": {"lattice_angstrom": [[11.697, -0.095, -0.029], [-0.095, 11.94, 0.001], [-0.029, 0.001, 11.67]], "sites_fractional": [["O", 0.6676, 0.0203, 0.2216], ["Si", 0.4029, 0.8779, 0.1308], ["O", 0.0925, 0.6299, 0.1183], ["O", 0.7746, 0.5766, 0.2328], ["Si", 0.78, 0.3458, 0.9051], ["O", 0.6277, 0.8073, 0.538], ["Y", 0.8957, 0.6971, 0.1641], ["O", 0.0081, 0.4506, 0.1679], ["Si", 0.1393, 0.5143, 0.1981], ["O", 0.1411, 0.08, 0.1529], ["O", 0.5042, 0.8701, 0.0425], ["Si", 0.5527, 0.7983, 0.4192], ["O", 0.1815, 0.3833, 0.2602], ["Y", 0.4937, 0.9106, 0.658], ["O", 0.7115, 0.1321, 0.0321], ["O", 0.6672, 0.1996, 0.4744], ["Si", 0.8467, 0.5857, 0.8689], ["Si", 0.9436, 0.1985, 0.7603], ["O", 0.2641, 0.1814, 0.637], ["Y", 0.1732, 0.1491, 0.3405], ["O", 0.4079, 0.5625, 0.96], ["O", 0.0448, 0.8683, 0.1412], ["O", 0.9113, 0.237, 0.6323], ["O", 0.6449, 0.3266, 0.9059], ["O", 0.2724, 0.5244, 0.1369], ["Y", 0.4502, 0.732, 0.9325], ["O", 0.2923, 0.9472, 0.0788], ["O", 0.3468, 0.9675, 0.7671], ["Y", 0.3385, 0.633, 0.3091], ["O", 0.3207, 0.1699, 0.0419], ["O", 0.0678, 0.2523, 0.7999], ["Y", 0.8699, 0.5279, 0.3912], ["O", 0.2521, 0.3792, 0.8285], ["O", 0.8673, 0.2666, 0.4115], ["O", 0.3216, 0.7836, 0.6732], ["O", 0.3977, 0.4553, 0.3429], ["O", 0.1251, 0.8895, 0.7352], ["Si", 0.2531, 0.864, 0.7709], ["Y", 0.9567, 0.9155, 0.6648], ["O", 0.8478, 0.3648, 0.0264], ["O", 0.0675, 0.4605, 0.7277], ["Si", 0.3518, 0.4428, 0.7469], ["Si", 0.9364, 0.1905, 0.504], ["O", 0.9101, 0.5707, 0.9948], ["Si", 0.7306, 0.2744, 0.3776], ["Si", 0.7418, 0.7237, 0.5606], ["Y", 0.6105, 0.5458, 0.3092], ["O", 0.4238, 0.3681, 0.0753], ["O", 0.9782, 0.57, 0.5484], ["O", 0.4597, 0.2329, 0.5322], ["O", 0.4603, 0.2036, 0.836], ["Si", 0.2312, 0.0642, 0.0466], ["O", 0.6194, 0.2722, 0.6881], ["O", 0.7973, 0.8762, 0.8066], ["Si", 0.4092, 0.2426, 0.1239], ["Si", 0.5492, 0.3007, 0.8058], ["O", 0.5232, 0.1738, 0.1406], ["O", 0.8547, 0.7981, 0.5707], ["O", 0.333, 0.3929, 0.6203], ["Si", 0.2711, 0.6574, 0.6384], ["Si", 0.3389, 0.9128, 0.3711], ["O", 0.8248, 0.9116, 0.3463], ["Si", 0.1122, 0.3798, 0.8275], ["Si", 0.0206, 0.9995, 0.1598], ["O", 0.4886, 0.5669, 0.1696], ["O", 0.5728, 0.0623, 0.6267], ["O", 0.8058, 0.4608, 0.8313], ["O", 0.9386, 0.6311, 0.7747], ["O", 0.0295, 0.8919, 0.4725], ["O", 0.7502, 0.6776, 0.8996], ["O", 0.936, 0.0655, 0.7776], ["O", 0.4476, 0.8817, 0.4622], ["Si", 0.937, 0.9644, 0.4047], ["Si", 0.3042, 0.3611, 0.3214], ["O", 0.4197, 0.9281, 0.2571], ["O", 0.0664, 0.1928, 0.4732], ["O", 0.0615, 0.4143, 0.9511], ["O", 0.8949, 0.0559, 0.5032], ["O", 0.4791, 0.4175, 0.7894], ["Si", 0.4006, 0.5038, 0.0825], ["O", 0.7821, 0.8419, 0.1377], ["Si", 0.0237, 0.5786, 0.6769], ["Si", 0.3312, 0.2699, 0.5613], ["O", 0.1732, 0.0536, 0.9256], ["Si", 0.7266, 0.9021, 0.2456], ["O", 0.9332, 0.0461, 0.0698], ["Si", 0.7109, 0.7684, 0.7996], ["O", 0.1566, 0.5815, 0.3195], ["O", 0.7053, 0.4057, 0.3839], ["O", 0.1333, 0.6656, 0.6698], ["O", 0.7115, 0.2298, 0.2479], ["Si", 0.6568, 0.1396, 0.1565], ["O", 0.2702, 0.7903, 0.8885], ["O", 0.8428, 0.2388, 0.847], ["Y", 0.2912, 0.143, 0.8095], ["O", 0.5015, 0.6763, 0.395], ["O", 0.9539, 0.6799, 0.3337], ["O", 0.3434, 0.7517, 0.133], ["O", 0.276, 0.6355, 0.5062], ["Y", 0.097, 0.7142, 0.44], ["O", 0.0017, 0.0317, 0.2974], ["O", 0.2689, 0.2909, 0.4376], ["Si", 0.9592, 0.4475, 0.0391], ["O", 0.6273, 0.8269, 0.3085], ["O", 0.3312, 0.5762, 0.7323], ["Si", 0.5804, 0.1893, 0.5823], ["O", 0.7151, 0.6826, 0.6909], ["O", 0.3455, 0.2478, 0.2483], ["O", 0.2554, 0.8056, 0.3554], ["Y", 0.8176, 0.03, 0.9355], ["O", 0.7321, 0.6252, 0.4679], ["O", 0.2786, 0.0249, 0.4057], ["Y", 0.1758, 0.7728, 0.0547], ["O", 0.5767, 0.8058, 0.805]]}, "notes_on_the_results": {"known_limit": "Against 12 measured cases on GaN and SiC, ten of this method's conduction edges were within about 0.8 eV, as often high as low. MgO's was about 3 eV too low, and that of an oxide of Al and Ti 1.5 eV too high. So a change in the barrier for electrons between insulators was no better than predicting none. "}, "run_times": ["r²SCAN and HSE06 on the channel's crystal in our DFT code (4 atoms): 11 s on 16 vCPUs (Intel Xeon).", "melt, quench and vibrations of the glass with PET-MAD, 6 runs (114 atoms): 1,018 to 1,078 s each on 4 vCPUs (Intel Xeon).", "r²SCAN relaxation of the glass in our DFT code, 6 runs (114 atoms): 362 to 572 s each on 16 vCPUs (AMD EPYC, Intel Xeon).", "levels of the glass in our DFT code, once with HSE06 and twice with dielectric-dependent PBE0, 6 runs (114 atoms): 192 to 746 s each on 16 vCPUs (AMD EPYC, Intel Xeon).", "melt and quench of the insulator on the channel with PET-MAD, 10 runs (291 atoms): 843 to 1,923 s each on 16 vCPUs (AMD EPYC, Intel Xeon).", "r²SCAN relaxation of the stack in our DFT code, 10 runs (381 atoms): 262 to 551 s each on 16 vCPUs (AMD EPYC, Intel Xeon)."]}